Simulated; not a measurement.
{"formula": "Ca4Ni4Si3", "space_group": "Cmcm", "property": "relaxed structure and formation energy", "method": {"name": "r²SCAN", "program": "dft", "known_error": "On alloys and other crystals with few anions or none in our tests, it missed measured formation enthalpies by 0.05 eV per atom and volumes by 1.5% on average. Its competing phases and elements may have used any of our builds. Put on one zero, their energies agreed within 0.13 meV per atom in nine of ten, but about one magnetic run in fifty ended in another state."}, "notes": ["A learned potential took the relaxation's first steps, and DFT finished it. No distortion of lower symmetry was looked for, except any that an order of spins or orbitals brings, so the crystal may be unstable against one.", "The hull is built from a list of measured and predicted phases of these elements, in the same method. Most of those were relaxed by a learned potential and then loosely by DFT, which in a few left the potential's cell as it was.", "In our tests the cohesive energies of 22 transition metals missed by 0.4 eV per atom on average, and a compound carries its elements' errors in proportion.", "The states at the Fermi level are averaged over about 0.1 eV.", "A label such as Ca1 counts that element's sites, in the structure's order.", "The formation energy is relative to fcc Ca, ferromagnetic fcc Ni and diamond Si.", "Our list of phases has no other structure of this formula, so none was compared."], "structure": {"cell": {"a": 4.055, "b": 10.38, "c": 19.422}, "sites": [["Ca", "4a", 0, 0, 0], ["Ca", "4c", 0, 0.2619, 0.25], ["Ca", "8f", 0, 0.4466, 0.6498], ["Ni", "8f", 0, 0.1581, 0.6431], ["Ni", "8f", 0, 0.2727, 0.5342], ["Si", "4c", 0, 0.9573, 0.25], ["Si", "8f", 0, 0.284, 0.0849]], "relaxed_in": "r²SCAN", "before_relaxation": {"source": "a guess, made by putting other elements into another crystal's structure, and relaxing or resizing it with learned potentials", "space_group": "Cmcm", "cell": {"a": 4.035, "b": 10.384, "c": 19.497}, "sites": [["Ca", "4a", 0, 0, 0], ["Ca", "4c", 0, 0.2587, 0.25], ["Ca", "8f", 0, 0.4477, 0.6492], ["Ni", "8f", 0, 0.1603, 0.6434], ["Ni", "8f", 0, 0.2728, 0.5344], ["Si", "4c", 0, 0.9553, 0.25], ["Si", "8f", 0, 0.2826, 0.0846]]}}, "values": {"formation_energy_eV_per_atom": -0.541, "energy_above_hull_meV_per_atom": 5, "cohesive_energy_eV_per_atom": 4.26, "band_gap_eV": 0.0, "states_at_fermi_level_per_eV_per_atom": 0.39, "unenhanced_sommerfeld_coefficient_mJ_per_K2_per_mol_of_atoms": 0.92, "density_g_per_cm3": 3.9, "volume_Å3_per_atom": 18.58, "magnetic_order": "none", "dimensions_of_bonding": 3, "is_polar": false, "nearest_neighbours_Å": {"Ni–Si": 2.32, "Ca–Si": 2.87, "Ca–Ni": 2.88}, "neighbours": {"Ca1": "8 Ni (2 at 2.91, 4 at 3.18 and 2 at 3.23 Å), 6 Si (2 at 3.38 and 4 at 3.44 Å) and 4 Ca at 3.59 Å", "Ca2": "5 Si (2 at 2.87, 1 at 3.16 and 2 at 3.21 Å), 4 Ni at 3.02 Å and 6 Ca (4 at 3.55 and 2 at 3.60 Å)", "Ca3": "4 Ni (1 at 2.88, 2 at 2.99 and 1 at 3.00 Å), 5 Si (2 at 2.98, 1 at 3.07 and 2 at 3.38 Å) and 5 Ca (2 at 3.55, 2 at 3.59 and 1 at 3.60 Å)", "Ni1": "3 Si at 2.40 Å, 1 Ni at 2.43 Å and 6 Ca at 2.99 to 3.23 Å", "Ni2": "3 Si (1 at 2.32 and 2 at 2.33 Å), 3 Ni (1 at 2.43 and 2 at 2.47 Å) and 4 Ca (1 at 2.88, 1 at 2.91 and 2 at 3.18 Å)", "Si1": "2 Ni at 2.40 Å (120° apart) and 7 Ca (2 at 2.87, 4 at 2.98 and 1 at 3.16 Å)", "Si2": "5 Ni (1 at 2.32, 2 at 2.33 and 2 at 2.40 Å) and 7 Ca at 3.07 to 3.44 Å"}, "shortest_distances_of_other_pairs_Å": {"Si–Si": 3.93}, "lowest_mixture_of_other_formulas": [{"formula": "CaNi2Si", "space_group": "P6_3/mmc", "share_of_atoms": 0.727, "formation_energy_eV_per_atom": -0.546, "structure_is_from": "the Materials Project"}, {"formula": "Ca2Si", "space_group": "Pnma", "share_of_atoms": 0.273, "formation_energy_eV_per_atom": -0.544, "structure_is_from": "the Materials Project"}], "energy_above_that_mixture_meV_per_atom": 5}, "notes_on_the_results": {"notes": ["The relaxed crystal is itself among the listed phases, one built by analogy with a form of Ca₄Ni₄Ge₃.", "No lower state came from starting with parallel or opposed spins."]}, "run_times": {"relaxation_and_ground_state": ["The learned potential PET-OMat, first guess at the structure, which DFT may not use (22 atoms): 9 s on 4 vCPUs (AMD EPYC).", "r²SCAN single point, 3 runs (22 atoms): from 25 s (80 k-points, light settings) to 37 s (96 k-points, light settings) on 4 vCPUs, summing to 99 s.", "r²SCAN single point, 10 runs: from 11 s (22 atoms, 80 k-points, spin-polarised, light settings) to 32 s (44 atoms, 48 k-points, spin-polarised, light settings) on 16 vCPUs (AMD EPYC), summing to 3.0 min.", "r²SCAN relaxation (22 atoms, 120 k-points, 5 steps): 30 s on 16 vCPUs (AMD EPYC).", "r²SCAN single point with band energies (22 atoms, 120 k-points, bands at 146 k-points): 31 s on 16 vCPUs (AMD EPYC).", "Together these used 72 vCPU-minutes."]}}